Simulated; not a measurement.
{"formula": "RbYbS2", "space_group": "R-3m", "property": "surface energy and work function", "of": {"face": "(0 0 0 1)", "termination": "half a plane of Rb, with S at 2.34 Å beneath it as cut"}, "method": {"name": "r²SCAN+rVV10 on a slab", "program": "dft", "known_error": "In our r²SCAN tests on four faces of Fe and Ni, work functions were 0.25 to 1.0 eV too low, and Fe's mean surface energy matched measurement; other magnets' are untested."}, "notes": ["The slab was started in the crystal's magnetic order, and no other was tried at the face.", "Its f electrons can settle in other orbitals than the crystal's, which isn't checked directly. In our tests that moved a metal's surface energy by about 0.1 J/m², and made an oxide's far too high.", "The surface stress is rough: in our test on one face of a metal, it went from 0.8 to 1.9 N/m with the mesh and the thickness.", "The moments are sizes, for each element's outermost atoms, however deep those lie. Each is within a sphere whose radius is about 0.4 of its atom's shortest bond, so a change in that bond at the face changes the value by that alone.", "The cut leaves half of one plane on each side, and a face that ends in a whole plane can have very different values.", "The cut breaks 21.5 Rb–S (3.29 Å) bonds per nm², for the two new faces together.", "The slab is bare and stoichiometric. A learned potential (PET-OMat) chose its cut and starting positions, from which r²SCAN+rVV10 relaxed it. A reconstruction may have been missed, and no other thickness was tried.", "The values leave out spin–orbit coupling.", "The remaining notes are on the crystal's structure and ground state.", "r²SCAN binds trivalent Yb too weakly, by about 0.6 eV for each Yb atom beyond its usual error, and divalent YbCl₂ by 0.4, in our tests against measurement. It also puts Yb's filled 4f levels too high, which narrows the gap of a compound of divalent Yb or closes it.", "r²SCAN+rVV10 can give a metal moments that are too large, or that the real one lacks, and can choose the wrong order."], "caution": "The crystal's structure or ground state is in some doubt; see the notes after the results.", "values": {"surface_energy_J_per_m2": 0.64, "work_function_eV": 1.4, "tensile_surface_stress_averaged_over_directions_N_per_m": 0.1, "outer_atoms_move_out_from_slab_middle_A": {"Rb": -0.29}, "moment_within_spheres_of_topmost_atoms_μB": {"Yb": 0.76}, "their_moment_within_spheres_in_the_crystal_μB": {"Yb": 0.77}}, "structure": {"cell": {"a": 4.018, "c": 22.567}, "sites": [["Rb", "3a", 0, 0, 0], ["Yb", "3b", 0, 0, 0.5], ["S", "6c", 0, 0, 0.2298]], "relaxed_in": "r²SCAN+rVV10", "starting_structure": "a measured one from the Crystallography Open Database", "slab": {"atoms": 32, "thickness_A": 15.0, "surface_cell": {"a": 6.96, "b": 8.04, "gamma": 90.0}}}, "ground_state": {"method": "r²SCAN+rVV10", "program": "dft", "energy_above_hull_meV_per_atom": 1, "magnetic_order": "antiferromagnetic"}, "notes_on_the_results": {"notes": ["The remaining notes are on the crystal's structure and ground state.", "With an open 4f shell on Yb, the crystal may really have a gap: in our tests r²SCAN left none in NaYbS₂, to which HSE06 gave 2.2 eV."]}, "run_times": {"this_property": ["The learned potential PET-OMat, first guess at the structure, which DFT may not use (16 atoms): 7 s on 4 vCPUs (AMD EPYC).", "The learned potential PET-OMat, screening and relaxations of candidate slabs, 3 runs (at most 96 atoms): from 27 s (1 face) to 3.6 min (13 faces) on 16 vCPUs (Intel Xeon), summing to 4.9 min.", "r²SCAN+rVV10 relaxation in a fixed cell, 4 runs (spin-polarised, cell with vacuum): from 66 s (32 atoms, 25 k-points, 4 steps) to 5.4 min (64 atoms, 15 k-points, 5 steps) on 16 vCPUs (Intel Xeon), summing to 14 min.", "r²SCAN+rVV10 single point, 7 runs (spin-polarised): from 66 s (16 atoms, 539 k-points) to 7.0 min (32 atoms, 56 k-points, cell with vacuum) on 16 vCPUs (Intel Xeon), summing to 26 min.", "Together these used 12 vCPU-hours.", "These runs were for 4 cuts of its faces together."]}}